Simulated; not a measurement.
{"formula": "C7H5N3O6", "space_group": "P-1", "property": "band gap", "method": {"name": "HSE06, without phonons or spin–orbit coupling, but for the values that name the coupling", "program": "dft", "known_error": ""}, "notes": ["Coordinates of k are in the reciprocal axes of the conventional cell."], "values": {"band_gap_eV": 3.86, "gap_type": "indirect", "valence_top_at": "zone-boundary point k = (0.5, 0.5, 0.5)", "conduction_bottom_at": "Γ", "least_direct_gap_eV": 3.9, "least_direct_gap_at": "zone-boundary point k = (0.5, 0.5, 0)", "band_gap_with_spin_orbit_eV": 3.86}, "structure": {"cell": {"a": 7.724, "b": 8.078, "c": 8.551, "alpha": 82.75, "beta": 63.09, "gamma": 62.12}, "sites": [["C", "2i", 0.0408, 0.2582, 0.2056], ["C", "2i", 0.0265, 0.2552, 0.9265], ["C", "2i", 0.0716, 0.7248, 0.8906], ["C", "2i", 0.0536, 0.7406, 0.5989], ["C", "2i", 0.2566, 0.2289, 0.1081], ["C", "2i", 0.2417, 0.2251, 0.8348], ["C", "2i", 0.3562, 0.2143, 0.9257], ["H", "2i", -0.0784, 0.8303, 0.5639], ["H", "2i", 0.1322, 0.5986, 0.5345], ["H", "2i", 0.1763, 0.7899, 0.5465], ["H", "2i", 0.3469, 0.2181, 0.1788], ["H", "2i", 0.5219, 0.1959, 0.8515], ["O", "2i", 0.0368, 0.8897, 0.2419], ["O", "2i", 0.2606, 0.5944, 0.1451], ["O", "2i", 0.2318, 0.2837, 0.5686], ["O", "2i", 0.3435, 0.8009, 0.8402], ["O", "2i", 0.4257, 0.5625, 0.6796], ["O", "2i", 0.4509, 0.8765, 0.4314], ["N", "2i", 0.0994, 0.742, 0.1631], ["N", "2i", 0.2989, 0.6934, 0.7958], ["N", "2i", 0.349, 0.2094, 0.6427]], "relaxed_in": "r²SCAN+rVV10", "starting_structure": "a measured one from the Crystallography Open Database"}, "ground_state": {"method": "r²SCAN+rVV10", "program": "dft", "energy_above_hull_meV_per_atom": 670, "band_gap_eV": 2.92, "magnetic_order": "none"}, "notes_on_the_results": {"notes": ["Spin–orbit coupling doesn't change the gap in r²SCAN on this structure, and so is taken not to change HSE06's.", "The remaining notes are on the crystal's structure and ground state.", "Its volume ends 9% smaller than in the measured structure from which it began. The calculation leaves out thermal and zero-point expansion."]}, "run_times": {"this_property": ["HSE06 single point with band energies (42 atoms, 3×3×3 k-mesh, bands at 10 k-points): 86 s on 16 vCPUs (Intel Xeon).", "r²SCAN single point, 2 runs (42 atoms): 9 s (3×3×3 k-mesh) and 26 s (120 k-points) on 16 vCPUs (Intel Xeon).", "r²SCAN single point with band energies, 2 runs (42 atoms, 3×3×3 k-mesh): 8 s (bands at 45 k-points) and 16 s (bands at 125 k-points) on 16 vCPUs (AMD EPYC).", "r²SCAN+SOC single point with band energies (42 atoms, 3×3×3 k-mesh, with a search for the band edges over many further k-points): 18 s on 16 vCPUs (AMD EPYC).", "Together these used 43 vCPU-minutes.", "Of these, the runs added for a study of the band edges with spin–orbit coupling (methods run: r²SCAN, r²SCAN+SOC) used 21 vCPU-minutes.", "A calculation may also rest on runs that weren't added for it."]}}